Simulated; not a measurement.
{"formula": "Sr3Co2Ga3", "space_group": "C2/m", "property": "electric field gradients and quadrupole couplings", "method": {"name": "r²SCAN", "program": "dft", "known_error": "In our tests on 74 crystals, none a known magnet or with a U, 83 quadrupole couplings lay typically 10% from the measured ones, but small ones can be far off, and in four salts with nearly degenerate d orbitals Fe's Mössbauer splittings were mostly 1.6 to 3 times too large."}, "notes": ["The gradients are for atoms at rest. Vzz is the tensor's principal value of largest size. A coupling is the size of eQVzz/h, for the isotope's tabulated quadrupole moment Q (Stone, IAEA, INDC(NDS)-0833, 2021). A site's number counts its element's sites in the structure's order.", "The gradients are those of the magnetic state, whose order, uneven filling of the orbitals or slight distortion can give a site a gradient or an asymmetry that the structure's symmetry forbids. Where it makes a site's atoms differ, the largest is given. An NQR line leaves out the hyperfine field of that order, which would split it.", "The remaining notes are on the crystal's structure and ground state.", "r²SCAN puts the magnetic metals Cr, Fe and Co too low in energy beside many of their compounds, so one that has been made can seem unstable, most of all where that element is among its competing phases.", "r²SCAN can give a metal moments that are too large, or that the real one lacks, and can choose the wrong order."], "caution": "Some of these results are doubtful; see the notes after them.", "structure": {"cell": {"a": 17.95, "b": 3.968, "c": 5.606, "beta": 99.12}, "sites": [["Sr", "2a", 0, 0, 0], ["Sr", "4i", 0.1536, 0, 0.5599], ["Co", "4i", 0.2258, 0, 0.061], ["Ga", "2d", 0, 0.5, 0.5], ["Ga", "4i", 0.351, 0, 0.9325]], "relaxed_in": "r²SCAN", "starting_structure": "a calculated one from the Alexandria database"}, "values": {"sites": {"Sr1": {"Vzz_1e21_V_per_m2": 2.08, "asymmetry": 0.16, "isotope": "87Sr", "quadrupole_coupling_size_MHz": 15.4, "highest_NQR_line_MHz": 2.55}, "Sr2": {"Vzz_1e21_V_per_m2": -5.16, "asymmetry": 0.17, "isotope": "87Sr", "quadrupole_coupling_size_MHz": 38.1, "highest_NQR_line_MHz": 6.33}, "Co": {"Vzz_1e21_V_per_m2": -0.99, "asymmetry": 0.31, "isotope": "59Co", "quadrupole_coupling_size_MHz": 10.1, "highest_NQR_line_MHz": 2.13}, "Ga1": {"Vzz_1e21_V_per_m2": 0.65, "asymmetry": 0.42, "Vzz_axis": "at 36° to its shortest bond (to Sr)", "isotope": "69Ga", "quadrupole_coupling_size_MHz": 2.67, "highest_NQR_line_MHz": 1.38}, "Ga2": {"Vzz_1e21_V_per_m2": 8.13, "asymmetry": 0.02, "Vzz_axis": "at 82° to its shortest bond (to Co)", "isotope": "69Ga", "quadrupole_coupling_size_MHz": 33.6, "highest_NQR_line_MHz": 16.8}}}, "ground_state": {"method": "r²SCAN", "program": "dft", "energy_above_hull_meV_per_atom": 162, "magnetic_order": "antiferromagnetic"}, "notes_on_the_results": {"notes": ["At Ga1, a coarser mesh of k-points changes the gradient by 9%.", "By Löwdin's projections, Ga1's p orbital along the axis of Vzz holds 0.66 electrons, and the two across it 0.69 each on average; Ga2's p orbital along the axis of Vzz holds 0.76 electrons, and the two across it 0.83 each on average. These counts move charge from anions to cations, so they compare only between sites with like neighbours, and to about 0.03 electron. In our tests an imbalance of under 0.2 electron followed the gradient poorly.", "At Sr1, Sr2 and Co, a coarser mesh of k-points may change the gradient by up to a quarter, or by 0.04 × 10²¹ V/m² where it is small."]}, "run_times": {"this_property": ["r²SCAN single point with electric field gradients, 2 runs (16 atoms, spin-polarised): 1.8 min (480 k-points) and 2.5 min (252 k-points) on 16 vCPUs.", "r²SCAN single point (16 atoms, 256 k-points, spin-polarised): 4.1 min on 16 vCPUs (Intel Xeon).", "Together these used 2.2 vCPU-hours."]}}